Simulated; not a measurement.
{"property": "adsorption energy", "adsorbate": "HfCl4", "adsorbate_name": "hafnium tetrachloride", "adsorbate_formula": "Cl4Hf", "surface": "bare TiC(100)", "series": ["Adsorption of the compounds MCl4 on bare TiC(100), changing the central atom M", "Adsorption of HfCl4 on the bare (100) faces of cubic nitrides and carbides, changing the compound"], "definition": "The energy of the slab with one adsorbate, less those of the relaxed clean slab and the free adsorbate, so that a negative one means binding. It has no zero-point, thermal or spin–orbit term.", "method": "Plane-wave PAW DFT, with a dipole correction and Gaussian smearing of 0.2 eV, extrapolated to none. r²SCAN+rVV10 relaxed the slabs at a cutoff of 570 eV with a shifted 2×2 mesh, and their energies are single points with a Γ-centred 3×3 mesh. rev-vdW-DF2 and vdW-DF2 each relaxed the lowest structure and its references again, with no search of its own (so a looser form may be lower in it) and with the slab scaled to its own lattice, at 510 eV (570 for vdW-DF2). The free adsorbate is in a box, at Γ with 0.01 eV of smearing. The DFT code's cutoffs are the middle of a smooth edge, and its single points have its search for lower electronic states. The slab's runs have no spin.", "slab": "The slab was cut from the bulk crystal, with 4 atomic layers. The lowest 2 are held at the bulk's places. Its cell has 52 Ti and 52 C, and one adsorbate on one side, which is 0.82 per nm².", "search": "The learned potential PET-MAD with D3 and another learned potential proposed poses from 208 starts and 48 further moves. DFT took a few steps in 5 trials, and went on to relax 1. The search was for the whole molecule, and didn't look for its reactions, whose products may lie much lower. Starts were put in contact, so a barrier may lie between the gas and a structure here.", "known_errors": "Against 5 measured energies of small molecules on RuO₂, IrO₂ and TiN, r²SCAN+rVV10 failed our check. It missed them by 0.47 eV on average (41% of their mean), mostly binding too strongly. The other methods' errors in the energies were 31% in rev-vdW-DF2, 17% in vdW-DF2 and 36% in RPBE. None of those adsorbates had Cl or Hf. Against the RPA on its own structures, on Cu, Ru, Mo and TiN, r²SCAN+rVV10 bound molecules more strongly by 0.42 eV on average (44%, in 38 cases), and atoms and radicals by 0.45 eV (12%, in 17). rev-vdW-DF2 did so by 21% and 13%. In 70 random cases, two searches that were at least as thorough as this one differed by over 0.05 eV in five (by up to 1.2 eV, or about 50%), and in a sixth only one of them found a minimum with the molecule whole. So a lower structure is missed in a few per cent or more. In 25 cases, 1.3 to 2 times the area moved the energy by 0.02 eV on average (1%), and 0.19 at most. On ten metallic faces two more held layers moved CO's and O's energies by 0.06 eV on average (2%), and by 0.13 at most.", "adsorption_energy_eV": {"r²SCAN+rVV10": -2.83, "rev-vdW-DF2": -2.56, "vdW-DF2": -1.96}, "agreement": "The 3 functionals agree on the sign. They span 0.87 eV, or 31% of r²SCAN+rVV10's value.", "log10_of_the_desorption_rate_per_s": {"about": "Only an estimate, which takes the binding energy for the barrier. Its prefactor of 1e16 per second is assumed, and could be off by two or three powers of ten. Each 0.1 eV of error in the energy is about another, and r²SCAN+rVV10 mostly binds too strongly, so the true rate is probably higher, and may lie outside the range. A reaction may come first.", "150 °C": {"r²SCAN+rVV10": -18, "range_over_the_functionals": [-18, -7]}, "300 °C": {"r²SCAN+rVV10": -9, "range_over_the_functionals": [-9, -1]}}, "in_r²SCAN+rVV10": {"geometry": {"about": "A bond here is a distance within 0.4 Å of the sum of two covalent radii, or 0.3 Å with H.", "binding": "Its Hf is bonded to 1 C of the surface; 4 of its Cl are each bonded to 1 Ti of the surface.", "bonds_to_the_surface": {"adsorbate Hf (which had bonds to 4 Cl) to surface C (which had bonds to 5 Ti)": {"ang": [2.09], "bond_index_ICOBI": [1.09]}, "adsorbate Cl (which had bonds to 1 Hf) to surface Ti (which had 5 C among its neighbours)": {"ang": [2.66, 2.66, 2.66, 2.66], "bond_index_ICOBI": [0.26, 0.26, 0.26, 0.26]}}, "height_of_its_lowest_Hf_over_the_outermost_C_and_Ti_ang": 2.32, "its_most_changed_bonds_free_and_adsorbed_ang": {"Hf–Cl": [[2.3, 2.427], [2.3, 2.427], [2.3, 2.427], [2.3, 2.427]]}, "largest_move_in_the_slab_but_for_H_ang": {"C": 0.18}, "shortest_distance_to_its_periodic_images_ang": 6.37}, "parts_of_the_energy_eV": {"straining_the_slab": 0.45, "straining_the_adsorbate": 2.56, "between_its_periodic_images_without_the_slab": 0.01, "joining_the_two_in_those_shapes": -5.85}, "rVV10's_term_within_the_whole_eV": -0.69, "bader_charges_e": {"net_on_the_adsorbate's_atoms": -0.47, "at_its_closest_bonds_before_and_after": {"adsorbate Hf (which had bonds to 4 Cl)": [2.39, 2.25], "surface C (which had bonds to 5 Ti)": [-1.74, -1.92], "adsorbate Cl (which had bonds to 1 Hf)": [-0.6, -0.68], "surface Ti (which had 5 C among its neighbours)": [1.78, 1.8]}}, "dipole_of_the_free_adsorbate_debye": 0.01, "work_function_clean_and_covered_eV": [4.51, 5.04], "d_band_centre_of_the_clean_site_from_the_fermi_level_eV": {"Ti": 1.78}, "vibrations": {"about": "Harmonic and unscaled. The slab is fixed but for atoms bonded to the adsorbate (unless 6.5 or more times as heavy as their partner), so some modes are partly the slab's. The zero-point change is with all of it fixed. The adsorbed list has only modes with over 12% of their kinetic energy on the adsorbate, so it may lack the Hf–C stretching against the surface, in which mostly the slab's lighter atom moves. Modes against the surface are rough, and those under 100 cm⁻¹ aren't listed.", "free_per_cm": [398, 396, 396, 383, 103, 103, 103, 103, 103], "adsorbed_per_cm": [328, 328, 325, 313, 313, 296, 273, 273, 260, 179, 162, 152, 152, 136, 120, 120, 107], "change_of_zero_point_energy_on_adsorption_eV": 0.04}, "structure": {"about": "In Å, from the slab's nearest atom, with z along the outward normal.", "cell_ang": [[11.016, 0.0, 0.0], [0.0, 11.016, 0.0], [0.0, 0.0, 28.0]], "adsorbate": ["Hf 0.00 0.00 2.09", "Cl 2.36 0.46 2.44", "Cl -2.36 -0.46 2.44", "Cl 0.46 -2.36 2.44", "Cl -0.46 2.36 2.44"], "nearest_atoms_of_the_slab": ["C 0.00 0.00 0.00", "Ti -2.19 -0.44 -0.21", "Ti -0.44 2.19 -0.21", "Ti 2.19 0.44 -0.21", "Ti 0.44 -2.19 -0.21", "C -4.25 -0.85 -0.21", "C 0.85 -4.26 -0.21", "C -0.85 4.25 -0.21", "C 4.25 0.85 -0.21", "C 1.72 2.57 -0.22", "C 2.58 -1.72 -0.22", "C -2.58 1.72 -0.22", "C -1.72 -2.58 -0.22"]}}, "as_the_other_functionals_relaxed_it": {"rev-vdW-DF2": {"lattice_longer_by_percent": 0.0, "bond_from_its_Hf_to_C_ang": 2.11}, "vdW-DF2": {"lattice_longer_by_percent": 2.0, "bond_from_its_Hf_to_C_ang": 2.13}}, "orbital_levels_from_the_vacuum_eV": {"about": "An empty level within 1.2 eV of the vacuum is left out.", "r²SCAN+rVV10": {"free_adsorbate": {"highest_filled": -8.66, "lowest_empty": -2.77}}}, "runs_below": "They are those on the slab with its adsorbate, and any that ran out of memory. The references' had like inputs, and are left out with their warnings. The first steps were stopped after six on purpose, which the DFT code can call a failure.", "run_times": ["relaxations with a learned potential, and not DFT (109 atoms): 28 s on one shared H100.", "search for poses with the learned potential PET-MAD-S 1.6.0 and D3 (109 atoms): 908 s on 16 vCPUs (AMD EPYC).", "r²SCAN+rVV10 first steps from several poses in the DFT code, 2 runs (109 atoms): 181 to 582 s each on 8 vCPUs (AMD EPYC).", "r²SCAN+rVV10 forces at displaced structures, for vibrations, in the DFT code (109 atoms): 3,245 s on 8 vCPUs (AMD EPYC).", "r²SCAN+rVV10 single point (109 atoms): 295 s on 16 vCPUs (AMD EPYC).", "rev-vdW-DF2 relaxation (109 atoms): 86 s on 8 vCPUs (AMD EPYC).", "rev-vdW-DF2 single point (109 atoms): 44 s on 16 vCPUs (AMD EPYC).", "vdW-DF2 relaxation (109 atoms): 129 s on 8 vCPUs (AMD EPYC).", "vdW-DF2 single point (109 atoms): 60 s on 16 vCPUs (AMD EPYC).", "run in the DFT code that needed more memory: 390 s on 8 vCPUs (AMD EPYC)."]}